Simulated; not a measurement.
{"formula": "SrCa2SnSe4", "space_group": "P2/m", "property": "effective masses", "method": {"name": "r²SCAN+rVV10 without spin–orbit coupling or phonons, as the bare bands' conductivity masses, averaged over each edge's carriers at 300 K", "program": "The DFT code and BoltzTraP2 26.3.1", "known_error": "In our tests against HSE06 with spin–orbit coupling, r²SCAN's mean masses were 8% off for the electrons of 12 semiconductors and 13% off for the holes of nine, which were mostly too light."}, "notes": ["A carrier's mass is the harmonic mean over directions.", "The distance to the next band is the least at one k-point, among the states within 0.1 eV of the edge.", "Spin–orbit coupling on its heavy atoms can change the masses markedly.", "Coordinates of k are in the reciprocal axes of the conventional cell.", "The remaining notes are on the crystal's structure and ground state.", "The gap in r²SCAN+rVV10 is typically 20 to 30% too narrow, by our tests."], "structure": {"cell": {"a": 7.366, "b": 4.256, "c": 7.42, "beta": 109.37}, "sites": [["Sr", "1a", 0, 0, 0], ["Ca", "1f", 0, 0.5, 0.5], ["Ca", "1g", 0.5, 0, 0.5], ["Sn", "1e", 0.5, 0.5, 0], ["Se", "2m", 0.2496, 0, 0.7401], ["Se", "2n", 0.2567, 0.5, 0.2617]], "relaxed_in": "r²SCAN+rVV10", "starting_structure": "a calculated one from the Alexandria database"}, "values": {"electron_mass_mₑ": 0.37, "electron_masses_by_direction_mₑ": {"along b": 0.24, "at 9° from the normal to the ab plane": 0.35, "at 9° from a": 0.91}, "electron_density_of_states_mass_mₑ": 0.49, "effective_density_of_conduction_states_at_300_K_per_cm3": 8.7e+18, "conduction_bottom_at": "zone-boundary point k = (0.5, 0, 0)", "distance_to_the_next_conduction_band_eV": 0.03, "hole_mass_mₑ": 0.82, "hole_masses_by_direction_mₑ": {"at 16° from the normal to the ab plane": 0.41, "along b": 1.1, "at 16° from a": 3.6}, "hole_density_of_states_mass_mₑ": 1.1, "effective_density_of_valence_states_at_300_K_per_cm3": 2.8e+19, "valence_top_at": "zone-boundary point k = (0, 0, 0.5)", "distance_to_the_next_valence_band_eV": 1.04}, "ground_state": {"method": "r²SCAN+rVV10", "program": "dft", "energy_above_hull_meV_per_atom": 42, "magnetic_order": "none"}, "run_times": {"this_property": ["r²SCAN+rVV10 single point with band energies, 2 runs (8 atoms, 48 k-points): 10 s (bands at 28 k-points) and 18 s (bands at 72 k-points) on 4 vCPUs (AMD EPYC).", "r²SCAN+rVV10 single point with band energies, 4 runs (8 atoms, 48 k-points): from 10 s (bands at 266 k-points) to 12 s (bands at 320 k-points) on 16 vCPUs (AMD EPYC), summing to 42 s.", "BoltzTraP2, band interpolation and Boltzmann transport (8 atoms, 4 bands, 590 irreducible k-points): 27 s on 4 vCPUs (AMD EPYC).", "Together these used 15 vCPU-minutes."]}}